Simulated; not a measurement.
{"formula": "ScRu2Sn", "space_group": "P4/mmm", "property": "plasma frequency and Fermi velocity", "method": {"name": "r²SCAN", "program": "The DFT code and BoltzTraP2 26.3.1", "known_error": "In our tests on 28 metals, its plasma frequencies missed the measured ones by 13% in the median and were mostly too high, most of all in the magnets Fe and FeSn, at 1.7 and 2.6 times the measured."}, "notes": ["BoltzTraP2 interpolated the bands from 294 irreducible k-points. The sums over the Fermi surface are at 300 K, without spin–orbit coupling. The plasma frequency is Drude's, unscreened. All electrons are taken to have one mean free path λ, which isn't calculated. Correlations that make electrons heavier are left out."], "values": {"plasma_frequency_eV": 4.84, "rms_fermi_velocity_1e5_m_per_s": 5.87, "resistivity_times_mean_free_path_1e-16_ohm_m2": 12.6, "lowest_plasma_frequency_eV": 4.65, "highest_plasma_frequency_eV": 5.22, "resistivity_times_mean_free_path_along_best_axis_1e-16_ohm_m2": 10.9, "resistivity_times_mean_free_path_along_worst_axis_1e-16_ohm_m2": 13.7}, "structure": {"cell": {"a": 4.465, "c": 3.245}, "sites": [["Sc", "1a", 0, 0, 0], ["Ru", "2e", 0, 0.5, 0.5], ["Sn", "1c", 0.5, 0.5, 0]], "relaxed_in": "r²SCAN", "starting_structure": "a calculated one from the Open Quantum Materials Database"}, "ground_state": {"method": "r²SCAN", "program": "dft", "energy_above_hull_meV_per_atom": 0, "magnetic_order": "none"}, "notes_on_the_results": {"notes": ["The plasma frequency is 4.65 eV in the ab plane and 5.22 along c, with a root mean square of 4.84. On their own k-mesh, these sums have 0.42 states per eV and atom at the Fermi level.", "The resistivity times λ is 13.7 × 10⁻¹⁶ Ω m² in the ab plane and 10.9 along c, with a harmonic mean of 12.6."]}, "run_times": {"this_property": ["r²SCAN single point with band energies, 3 runs (4 atoms, 686 k-points): from 10 s (bands at 120 k-points) to 14 s (bands at 294 k-points) on 4 vCPUs (AMD EPYC), summing to 36 s.", "BoltzTraP2, band interpolation and Boltzmann transport, 2 runs (4 atoms, 4 bands): 5 s (120 irreducible k-points) and 6 s (294 irreducible k-points) on 4 vCPUs (AMD EPYC).", "Together these used 3.1 vCPU-minutes."]}}